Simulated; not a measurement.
{"formula": "LaY3(BO3)4", "space_group": "R32", "property": "Seebeck coefficient against doping and temperature", "of": {"carriers": "holes"}, "method": {"name": "Boltzmann equation at a constant relaxation time, on r²SCAN's bands with spin–orbit coupling", "program": "The DFT code and BoltzTraP2 26.3.1", "known_error": "In our only tests with gaps over 1 eV in r²SCAN, on three oxides and TiCoSb, whose gaps reach 2.2 eV, it fell short of all 14 measured coefficients, typically by a third."}, "notes": ["BoltzTraP2 interpolated the bands from 40 k-points that symmetry leaves distinct, and misses further points near the edges by about 1 meV.", "Each mass is that of one parabolic band with as many holes and the same conductivity or Seebeck coefficient.", "The values without an axis are for grains of all orientations side by side.", "While one sign of carrier conducts, the coefficient depends on how the relaxation time changes with energy, and not on its length. The second set of values has scattering in proportion to the density of states, which in doped crystals missed measurements by more, nearly always falling short, and sometimes had the wrong sign.", "Doping only moves the Fermi level in the static crystal's bands, which is crude at 10²¹ per cm³. Phonon drag and polarons are left out, and whether the crystal can be so doped or so heated isn't calculated.", "The remaining notes are on the crystal's structure and ground state.", "The gap in r²SCAN is typically 20 to 30% too narrow, by our tests."], "caution": "Some of these results are doubtful; see the notes after them.", "structure": {"cell": {"a": 10.147, "c": 8.536}, "sites": [["La", "3a", 0, 0, 0], ["Y", "9d", 0.5375, 0, 0], ["B", "3b", 0, 0, 0.5], ["B", "9e", 0.4609, 0, 0.5], ["O", "9e", 0.5962, 0, 0.5], ["O", "9e", 0.8646, 0, 0.5], ["O", "18f", 0.0061, 0.2018, 0.1731]], "relaxed_in": "r²SCAN", "starting_structure": "a calculated one from the Alexandria database"}, "values": {"net_doping_per_cm3": [1e+18, 1e+19, 1e+20, 1e+21], "seebeck_coefficient_microvolt_per_K": {"300 K": [584, 387, 200, 74], "600 K": [697, 499, 306, 141], "900 K": [767, 569, 373, 191]}, "seebeck_coefficient_with_scattering_by_density_of_states_microvolt_per_K": {"300 K": [517, 320, 136, 8], "600 K": [614, 416, 222, 54], "900 K": [680, 482, 285, 104]}, "seebeck_coefficient_by_axis_microvolt_per_K": {"a": {"300 K": [584, 387, 201, 79], "600 K": [701, 503, 310, 147], "900 K": [772, 574, 378, 196]}, "c": {"300 K": [584, 386, 199, 62], "600 K": [687, 489, 294, 126], "900 K": [753, 555, 358, 176]}}, "conductivity_over_relaxation_time_1e18_per_ohm_m_s": {"300 K": [0.012, 0.12, 1.1, 7.8], "600 K": [0.0085, 0.085, 0.82, 6.4], "900 K": [0.0061, 0.061, 0.59, 5.1]}, "conductivity_over_relaxation_time_by_axis_1e18_per_ohm_m_s": {"a": {"300 K": [0.013, 0.13, 1.2, 8.5], "600 K": [0.0092, 0.092, 0.89, 7.1], "900 K": [0.0067, 0.067, 0.66, 5.7]}, "c": {"300 K": [0.01, 0.1, 0.98, 6.4], "600 K": [0.0071, 0.07, 0.68, 5.0], "900 K": [0.0048, 0.047, 0.46, 3.8]}}, "fermi_level_below_the_valence_band_top_eV": {"300 K": [-0.11, -0.05, 0.02, 0.13], "600 K": [-0.29, -0.17, -0.05, 0.1], "900 K": [-0.51, -0.33, -0.15, 0.05]}, "conductivity_mass_in_electron_masses": {"300 K": [2.4, 2.4, 2.5, 3.6], "600 K": [3.3, 3.3, 3.4, 4.4], "900 K": [4.6, 4.7, 4.7, 5.5]}, "seebeck_mass_in_electron_masses": {"300 K": [2.0, 2.0, 2.1, 2.6], "600 K": [2.4, 2.4, 2.5, 2.8], "900 K": [2.8, 2.8, 2.8, 3.0]}, "highest_power_factor_over_relaxation_time_1e10_W_per_m_K2_s": {"300 K": 5.0, "600 K": 13, "900 K": 19}, "doping_at_that_power_factor_per_cm3": {"300 K": 3e+20, "600 K": 9e+20, "900 K": 1e+21}, "seebeck_coefficient_at_that_power_factor_microvolt_per_K": {"300 K": 138, "600 K": 146, "900 K": 191}, "gap_of_these_bands_eV": 4.71}, "ground_state": {"method": "r²SCAN", "program": "dft", "energy_above_hull_meV_per_atom": 45, "magnetic_order": "none"}, "notes_on_the_results": {"notes": ["The bands have a gap of 4.71 eV, against a gap of 4.78 eV without spin–orbit coupling. r²SCAN puts empty f bands too low and filled ones too high, so these results would be unreliable if the narrow f bands of La lay near a band edge, which this calculation doesn't tell.", "Within 0.3 eV of their top, the valence bands have maxima at Γ (one valley), at a point near k = (0, 0.28, 0.02) (one valley, 0.23 eV lower) and at Γ (one valley, 0.28 eV lower). Here k is in the reciprocal axes of the conventional cell. Valleys with a barrier of under 15 meV between them count as one.", "The highest power factor is sought among the dopings of 10¹⁷ to 10²¹ per cm³ that give the coefficient the carriers' own sign, and leave the Fermi level within 0.5 eV of the gap. At 900 K it is still rising at one of those limits."]}, "run_times": {"this_property": ["r²SCAN+SOC single point with band energies, 2 runs (20 atoms, 54 k-points): 13 s (bands at 28 k-points) and 18 s (bands at 32 k-points) on 16 vCPUs (AMD EPYC).", "BoltzTraP2, band interpolation and Boltzmann transport (20 atoms, 36 bands, 40 irreducible k-points): 8 s on 4 vCPUs (Intel Xeon).", "BoltzTraP2, band interpolation and search for valleys (20 atoms, 36 bands, 40 irreducible k-points): 2 s on 4 vCPUs (Intel Xeon).", "Together these used 8.9 vCPU-minutes."]}}